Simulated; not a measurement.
{"formula": "LaOS", "space_group": "Cmce", "property": "Seebeck coefficient against doping and temperature", "of": {"carriers": "electrons"}, "method": {"name": "Boltzmann equation at a constant relaxation time, on r²SCAN's bands with spin–orbit coupling", "program": "The DFT code and BoltzTraP2 26.3.1"}, "notes": ["BoltzTraP2 interpolated the bands from 522 k-points that symmetry leaves distinct, and misses further points near the edges by about 2 meV.", "Each mass is that of one parabolic band with as many electrons and the same conductivity or Seebeck coefficient.", "While one sign of carrier conducts, the coefficient depends on how the relaxation time changes with energy, and not on its length. The second set of values has scattering in proportion to the density of states, which in doped crystals missed measurements by more, nearly always falling short, and sometimes had the wrong sign.", "Doping only moves the Fermi level in the static crystal's bands, which is crude at 10²¹ per cm³. Phonon drag and polarons are left out, and whether the crystal can be so doped or so heated isn't calculated.", "The remaining notes are on the crystal's structure and ground state.", "The gap in r²SCAN is typically 20 to 30% too narrow, by our tests."], "caution": "Some of these results are doubtful; see the notes after them.", "values": {"net_doping_per_cm3": [1e+18, 1e+19, 1e+20, 1e+21], "seebeck_coefficient_microvolt_per_K": {"300 K": [-694, -496, -302, -128], "600 K": [-768, -569, -371, -175], "900 K": [-795, -596, -398, -198]}, "seebeck_coefficient_with_scattering_by_density_of_states_microvolt_per_K": {"300 K": [-628, -430, -241, -110], "600 K": [-754, -556, -361, -186], "900 K": [-804, -606, -408, -216]}, "seebeck_coefficient_by_axis_microvolt_per_K": {"a": {"300 K": [-648, -450, -254, -69], "600 K": [-706, -508, -309, -110], "900 K": [-734, -536, -337, -136]}, "b": {"300 K": [-696, -498, -304, -130], "600 K": [-770, -571, -373, -177], "900 K": [-796, -598, -399, -199]}, "c": {"300 K": [-695, -497, -302, -128], "600 K": [-768, -570, -372, -176], "900 K": [-796, -597, -398, -198]}}, "conductivity_over_relaxation_time_1e18_per_ohm_m_s": {"300 K": [0.038, 0.38, 3.8, 36], "600 K": [0.035, 0.35, 3.5, 33], "900 K": [0.032, 0.32, 3.2, 31]}, "conductivity_over_relaxation_time_by_axis_1e18_per_ohm_m_s": {"a": {"300 K": [0.0035, 0.035, 0.34, 2.2], "600 K": [0.002, 0.02, 0.2, 1.5], "900 K": [0.0014, 0.014, 0.14, 1.1]}, "b": {"300 K": [0.054, 0.54, 5.4, 51], "600 K": [0.05, 0.5, 5.0, 48], "900 K": [0.047, 0.47, 4.7, 46]}, "c": {"300 K": [0.057, 0.57, 5.7, 53], "600 K": [0.052, 0.52, 5.2, 50], "900 K": [0.049, 0.49, 4.9, 47]}}, "undoped_seebeck_coefficient_microvolt_per_K": {"900 K": -88}, "undoped_seebeck_coefficient_with_scattering_by_density_of_states_microvolt_per_K": {"900 K": 720}, "undoped_seebeck_coefficient_by_axis_microvolt_per_K": {"a": {"900 K": -728}, "b": {"900 K": -72}, "c": {"900 K": -91}}, "undoped_conductivity_over_relaxation_time_1e18_per_ohm_m_s": {"900 K": 0.00028}, "undoped_conductivity_over_relaxation_time_by_axis_1e18_per_ohm_m_s": {"a": {"900 K": 7.9e-06}, "b": {"900 K": 0.00041}, "c": {"900 K": 0.00042}}, "undoped_carriers_of_each_sign_per_cm3": {"900 K": 4400000000000000.0}, "fermi_level_above_the_conduction_band_bottom_eV": {"300 K": [-0.14, -0.08, -0.02, 0.07], "600 K": [-0.34, -0.22, -0.1, 0.04], "900 K": [-0.55, -0.38, -0.2, 0.01]}, "conductivity_mass_in_electron_masses": {"300 K": [0.73, 0.73, 0.74, 0.79], "600 K": [0.81, 0.81, 0.81, 0.85], "900 K": [0.87, 0.87, 0.87, 0.9]}, "seebeck_mass_in_electron_masses": {"300 K": [4.7, 4.7, 4.8, 4.9], "600 K": [4.2, 4.2, 4.2, 3.9], "900 K": [3.4, 3.4, 3.4, 3.1]}, "highest_power_factor_over_relaxation_time_1e10_W_per_m_K2_s": {"300 K": 59, "600 K": 100, "900 K": 120}, "doping_at_that_power_factor_per_cm3": {"300 K": 7e+20, "600 K": 1e+21, "900 K": 1e+21}, "seebeck_coefficient_at_that_power_factor_microvolt_per_K": {"300 K": -149, "600 K": -179, "900 K": -198}, "gap_of_these_bands_eV": 1.83}, "structure": {"cell": {"a": 13.271, "b": 5.95, "c": 5.945}, "sites": [["La", "8d", 0.1612, 0, 0], ["O", "8e", 0.25, 0.2442, 0.25], ["S", "8f", 0, 0.1247, 0.625]], "relaxed_in": "r²SCAN", "starting_structure": "a measured one from the Crystallography Open Database"}, "ground_state": {"method": "r²SCAN", "program": "dft", "energy_above_hull_meV_per_atom": 0, "magnetic_order": "none"}, "notes_on_the_results": {"notes": ["The bands have a gap of 1.83 eV, against a gap of 1.83 eV without spin–orbit coupling. r²SCAN puts empty f bands too low and filled ones too high, so these results would be unreliable if the narrow f bands of La lay near a band edge, which this calculation doesn't tell.", "Within 0.3 eV of their bottom, the conduction bands have minima at a point near k = (0.99, 0.24, 0.27) (4 valleys) and at the zone-boundary point k = (0.5, 0.5, 0) (2 valleys, 0.12 eV higher). Here k is in the reciprocal axes of the conventional cell. Valleys with a barrier of under 15 meV between them count as one.", "The undoped values hang on the gap, and the coefficient above all on the assumption that electrons and holes have the same relaxation time. At 900 K the two sets disagree even in its sign, so the bands alone don't settle it. At 900 K they hold only for a perfect crystal, since a real one's defects can outnumber so few carriers. At 900 K the coefficient can be tens of μV/K off, since the sums count no state over 18 kT from the Fermi level. At 300 and 600 K the gap is too wide for the sums to give them.", "The values without an axis are for grains of all orientations side by side. It can conduct under 5% as well along a as it does at best, so the coefficient there is of little use.", "The highest power factor is sought among the dopings of 10¹⁷ to 10²¹ per cm³ that give the coefficient the carriers' own sign, and leave the Fermi level within 0.5 eV of the gap. At 900 K it is still rising at one of those limits."], "on_the_method": {"known_error": "In our only tests with gaps over 1 eV in r²SCAN, on three oxides and TiCoSb, whose gaps reach 2.2 eV, it fell short of all 14 measured coefficients, typically by a third."}}, "run_times": {"this_property": ["r²SCAN+SOC single point with band energies, 4 runs (12 atoms, 36 k-points): from 11 s (bands at 6 k-points) to 81 s (bands at 261 k-points) on 16 vCPUs (AMD EPYC), summing to 3.1 min.", "BoltzTraP2, band interpolation and Boltzmann transport (12 atoms, 6 bands, 522 irreducible k-points): 14 s on 4 vCPUs (AMD EPYC).", "BoltzTraP2, band interpolation and search for valleys (12 atoms, 6 bands, 522 irreducible k-points): 11 s on 4 vCPUs (AMD EPYC).", "Together these used 52 vCPU-minutes."]}}